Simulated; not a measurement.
{"formula": "Hf3ZrIr12", "space_group": "P4/mmm", "property": "optical response and colour of a metal", "method": {"name": "r²SCAN", "program": "dft", "known_error": "In our tests on 21 metals, its reflectance near 633 nm missed the measured one by 4 percentage points in the median, but by 19 to 28 in copper, TiN and AuAl₂, and in an earlier test by 38 in VN."}, "notes": ["The spectrum is that of independent particles, without local fields or spin–orbit coupling. The free electrons' damping isn't calculated, but taken as 0.1 eV. The transitions between bands are smeared by 0.1 eV, and their lifetimes, which would smooth peaks and dips, are left out.", "A reflectance is a flat surface's at normal incidence, and the colour is that of its mirror reflection in daylight. They and ε are means over polarisations. The film is free-standing and has that mean ε, and the sunlight is AM1.5G. The sphere is far smaller than the wavelength, and a value for a range is a mean over photon energy. The dip is the lowest clear local minimum from 390 to 750 nm, and its place is only rough.", "The lowest plasmon is taken as the first energy at which ε₁ rises through zero with an ε₂ under 2, or under 5 if that zero is sharp. The strongest peak of energy loss can lie far higher. Over 8 eV ε₁ often grazes zero, so the plasmon can be many eV wide, and another zero could have counted. Its energy hasn't been tested against measurement."], "values": {"unscreened_plasma_energy_of_free_electrons_eV": 5.93, "least_unscreened_plasma_energy_over_polarisations_eV": 5.75, "polarisation_of_plasmon_and_onset": "none, as they are those of the mean ε", "lowest_plasmon_eV": 14.04, "interband_onset_eV": null, "reflectance_percent": {"450 nm": 46, "550 nm": 47, "633 nm": 53, "650 nm": 52}, "permittivity_at_633_nm": {"ε1": 3.1, "ε2": 22}, "dip_in_reflectance": {"wavelength_nm": 460, "reflectance_percent": 45}, "interband_ε2": {"0.5 eV": 50, "0.75 eV": 30, "1 eV": 30, "1.25 eV": 42, "1.5 eV": 23, "2 eV": 21, "3 eV": 24, "5 eV": 16}, "colour_CIELAB": {"L*": 75, "a*": 3, "b*": 1, "C*": 4}, "sunlight_absorbed_by_an_opaque_piece_percent": 40, "daylight_through_a_10_nm_film_percent": 24, "width_of_hyperbolic_range_eV": 0.0, "absorption_of_a_small_sphere_in_water_um2_per_um3": {"400 to 700 nm": 10, "700 to 1350 nm": 5.1}, "mean_interband_ε2_from_800_to_2500_nm": 35}, "structure": {"cell": {"a": 3.946, "c": 15.78}, "sites": [["Hf", "1a", 0, 0, 0], ["Hf", "2g", 0, 0, 0.2495], ["Zr", "1b", 0, 0, 0.5], ["Ir", "1c", 0.5, 0.5, 0], ["Ir", "1d", 0.5, 0.5, 0.5], ["Ir", "2h", 0.5, 0.5, 0.2497], ["Ir", "4i", 0, 0.5, 0.1248], ["Ir", "4i", 0, 0.5, 0.3742]], "relaxed_in": "r²SCAN", "starting_structure": "a guess, made by putting other elements into another crystal's structure, and relaxing or resizing it with learned potentials"}, "ground_state": {"method": "r²SCAN", "program": "dft", "energy_above_hull_meV_per_atom": 0, "magnetic_order": "none"}, "notes_on_the_results": {"notes": ["The free electrons' plasma energy is 5.93 eV (6.0 across c and 5.7 along c). The mean ε₁ first rises through zero at 1.03 eV, but with an ε₂ of 36 that is too damped to count as a plasmon. The lowest zero that is sharp, or has little loss, is the plasmon at 14.04 eV.", "Up to 8 eV, the mean ε₂ of the transitions between bands has local peaks of 46 at 1.2 eV, 24 at 3.0 eV and 36 at 4.0 eV. It is already over 1 at 0.3 eV, the lowest energy that is looked at, so no onset is given. A clear window, in which it stays under 1 just above the plasmon, is looked for only where the plasmon lies under 5 eV.", "Between 0.5 and 5 eV, a small sphere of it in water absorbs with its most prominent peak at 3.44 eV, where its cross-section for each volume is 16 μm² per μm³ and ε is 4.5 + 19i for the polarisation that absorbs most. By 5 eV that cross-section has risen further, to 31. The sphere's plasmon needs ε₁ near −3.5 and a small ε₂."]}, "run_times": {"this_property": ["r²SCAN single point with independent-particle optics (16 atoms, 256 k-points, 128-point k-mesh for the optics, 306 bands, k·p interpolation between the k-points): 4.2 min on 4 vCPUs (AMD EPYC)."]}}